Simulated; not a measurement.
{"formula": "InAs", "space_group": "F-43m", "property": "point defect", "of": {"defect": "Y on In's site"}, "method": {"name": "r²SCAN+rVV10 supercell at one k-point, searched from several starting structures in PBEsol, corrected for its size, and set against HSE06's band edges, with the energies of the states that are stable or nearly so from a larger supercell of 128 atoms", "program": "VASP 6.6.1, with our DFT code for the band edges and the permittivity, and pydefect 0.10.1 for the correction", "known_error": "This sort of defect wasn't checked systematically, but donors' levels deeper than 0.1 eV were 0.4 eV from measured ones on average, and anion vacancies' 0.6 eV; formation energies were 0.5 eV off for Schottky and Frenkel pairs, nearly all in halides, and a like calculation of neutral oxygen vacancies was 0.8 eV off; those tests had no larger supercell. This method failed a later check on impurities in Ge, which was that check's only host with a gap under 1 eV. It missed 7 of 21 measured levels, and we allowed at most a fifth. With each missed one put at a band edge, it was off by 24% of the gap on average, and a guess of mid-gap by 23%. That leaves out 9 more, which it hadn't settled or hadn't been run for."}, "notes": ["Charges from +2 to −2 were calculated, in a supercell of 54 atoms whose images lie 12.9 Å apart. There, at one mean-value k-point, away from Γ, VASP relaxed 16 defect structures with PBEsol, and then, with r²SCAN+rVV10, the best at each charge that the defect held. A relaxation stops, often at its first step in the second functional, once it is predicted to gain under 4 meV more in the first or 8 meV in the second, and that gain is counted. One that runs out of steps may have up to 50 meV left. The size correction (after Kumagai and Oba) uses a static permittivity of 14.9, from our DFT code's perturbation theory with r²SCAN. That functional gives this crystal a direct gap of only 0.15 eV, so the permittivity is a rough one, from a coarse k-mesh that avoids the points of high symmetry.", "An electron that might trap itself beside it wasn't sought. Only the nearest neighbours are listed, so longer bonds may be left out."], "caution": "Some of these results are doubtful; see the notes after them.", "values": {"host_band_gap_eV": 0.43, "stable_charges": [0], "transition_levels": [], "formation_energy_with_fermi_level_at_valence_band_top_eV": {"0": 1.66}, "formation_energy_with_fermi_level_in_mid_gap_eV": 1.66, "growth_for_these_energies": {"favours_the_defect": "most", "chemical_potentials_from_elements_at_0_K_eV": {"Y": -2.94, "In": 0.0}, "in_equilibrium_with": ["solid YAs from the Materials Project"]}}, "structure": {"cell": {"a": 6.082}, "sites": [["In", "4a", 0, 0, 0], ["As", "4c", 0.25, 0.25, 0.25]], "relaxed_in": "r²SCAN+rVV10", "starting_structure": "a measured one from the Crystallography Open Database"}, "ground_state": {"method": "r²SCAN+rVV10", "program": "our DFT code", "energy_above_hull_meV_per_atom": 0, "magnetic_order": "none"}, "notes_on_the_results": {"notes": ["Aligned by the mean electrostatic potential, HSE06's valence-band top lies 0.14 eV below r²SCAN+rVV10's, and its conduction-band bottom 0.16 eV above r²SCAN+rVV10's, whose gap is 0.13 eV with the supercell's settings. Unless it is said below, a deep level stays put while those edges move, so its depth changes by that edge's shift.", "With r²SCAN+rVV10, VASP also relaxed the states that are stable or nearly so in a larger supercell, of 128 atoms whose images lie 17.2 Å apart, and corrected them likewise. That changed their energies by 0.00 eV at 0. The results include those changes, while the structures and any other state's energy are the first cell's. Counting from the valence-band top, the first cell alone gave no level in the gap.", "The defect is neutral at every Fermi level, with no level in the gap.", "At a charge of 0, it has 4 As at 2.74 to 2.77 Å, where In had 4 As at 2.63 Å.", "With the Fermi level at the valence-band top, the formation energy is 2.93 eV at a charge of +2. By these runs that charge is never stable, and in a larger cell the defect may not keep it.", "The functionals r²SCAN+rVV10, HSE06 and DD-RSH-CAM agree that this defect stays neutral, with no donor or acceptor level. These results aren't independent: each hybrid starts from r²SCAN+rVV10's structures and spins and tries no other charge, and r²SCAN+rVV10 takes HSE06's band edges.", "Across a series of dopants on In's site in this crystal, r²SCAN+rVV10 and HSE06 only partly agree on the trend of the levels that both give as values. Among 14 dopants, 27 pairs of those levels have the same charges and lie at least 5% of the gap apart in some functional, and both put 20 of these pairs in the same order. That leaves out any level that one of them doesn't settle, on which they may agree less. On whether a dopant can turn positive, negative, both or neither anywhere in the gap, they agree for 20 of the 21 whose stable charges both give. DD-RSH-CAM has too few of those levels to be compared.", "The remaining notes are on the crystal's structure and ground state.", "In r²SCAN+rVV10, a gap as narrow as this crystal's is often half the real one, or less."]}, "run_times": {"this_property": ["Our DFT code, r²SCAN single point, 2 runs (2 atoms): 2 s (6×6×6 k-mesh) and 6 s (9×9×9 k-mesh) on 4 vCPUs (AMD EPYC 9R45).", "Our DFT code, r²SCAN single point with band energies, 4 runs (2 atoms, 7×7×7 k-mesh): from 3 s (bands at 2 k-points) to 5 s (bands at 4 k-points) on 4 vCPUs, summing to 16 s.", "Our DFT code, HSE06 single point with band energies, 2 runs (2 atoms, 7×7×7 k-mesh): 5 s (bands at 1 k-point) and 17 s (bands at 2 k-points) on 16 vCPUs (AMD EPYC).", "Our DFT code, r²SCAN DFPT permittivity and Born charges with their ground state (2 atoms, 5×5×5 k-mesh): 16 s on 4 vCPUs (Intel Xeon Platinum 8488C).", "Our DFT code, r²SCAN DFPT Γ-point phonons with their ground state (2 atoms, 5×5×5 k-mesh): 31 s on 4 vCPUs (Intel Xeon Platinum 8259CL).", "pydefect, finite-size charge corrections, 13 runs: 1 to 3 s each on 4 vCPUs (AMD EPYC), summing to 27 s.", "Its runs, timed or not, include those on the perfect crystal, and any on an element, but not those behind its hull of competing phases."]}}